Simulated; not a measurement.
{"formula": "ZrW2O8", "space_group": "C2/m", "property": "phonon spectrum", "method": {"name": "harmonic phonons by finite displacements in r²SCAN+rVV10", "program": "The DFT code for the forces and phonopy 4.13 for the interpolation, with our own scripts for the force constants and sums", "known_error": "In our tests of r²SCAN on insulators without moments, the highest optical frequency at Γ, without any longitudinal shift, was typically 1.3% from the measured one (91 crystals) and the entropy at 298 K 1.2% (62), with nine in ten within about 6 and 4%, but one soft polar mode was 30% too low."}, "notes": ["The force constants are from frozen waves at 6 distinct wavevectors, on a superlattice that is at least 10 Å across.", "The LO–TO splitting is from Born charges and ε∞ found by perturbation theory with r²SCAN.", "The sums over the modes are given whether or not the crystal survives to each temperature, and leave out anharmonicity and thermal expansion.", "An instability between the calculated wavevectors could be missed, as could a weak one to a uniform strain.", "The Debye temperature is that of a Debye spectrum with the same mean frequency, and can lie far from the usual one, which rests on the sound waves.", "The dispersion's lines are in the reciprocal axes of the conventional cell, and run from Γ up to the wave that doubles the primitive cell. A point with * is interpolated, which is least sure for the lowest branches, and can make a real mode imaginary. At ζ = 0 the longitudinal modes have their shift for that direction.", "Wavevectors q are in the reciprocal axes of the conventional cell.", "The values leave out spin–orbit coupling.", "The remaining notes are on the crystal's structure and ground state.", "In a wide-gap oxide of Ti, V, Nb, Ta, Mo or W, the gap in r²SCAN+rVV10 is typically 0 to 15% below the measured edge of absorption, by our tests."], "caution": "The crystal's structure or ground state is in some doubt; see the notes after the results.", "values": {"has_imaginary_modes": false, "highest_frequency_cm-1": 1019, "optical_frequencies_at_gamma_cm-1": [73, 118, 139, 141, 158, 174, 188, 193, 212, 229, 236, 242, 270, 273, 337, 340, 341, 377, 390, 399, 402, 456, 730, 747, 765, 769, 811, 869, 976, 1014], "frequencies_at_zone_boundary_cm-1": {"q = (1/2, 1/2, 1/2)": [39, 49, 77, 114, 132, 142, 147, 157, 170, 181, 200, 212, 236, 241, 257, 267, 271, 292, 342, 350, 373, 382, 398, 414, 452, 742, 755, 771, 815, 865, 964, 982, 989], "q = (0, 0, 1/2)": [42, 49, 82, 86, 90, 122, 133, 141, 183, 208, 216, 226, 234, 241, 251, 269, 286, 317, 325, 340, 384, 397, 404, 422, 459, 731, 754, 764, 765, 867, 941, 980, 1016], "q = (1, 0, 0)": [50, 55, 65, 77, 118, 126, 151, 154, 168, 173, 205, 234, 244, 251, 257, 277, 284, 337, 343, 364, 377, 384, 400, 421, 452, 734, 744, 766, 811, 867, 944, 981, 1005], "q = (1/2, 1/2, 0)": [63, 79, 84, 102, 104, 120, 124, 167, 179, 190, 211, 235, 238, 248, 259, 284, 295, 314, 316, 357, 376, 387, 389, 421, 451, 747, 749, 764, 820, 868, 976, 981, 1000], "q = (1, 0, 1/2)": [66, 67, 91, 91, 99, 127, 131, 141, 163, 210, 218, 221, 222, 247, 259, 273, 299, 330, 347, 353, 370, 374, 382, 432, 443, 734, 760, 766, 796, 872, 956, 961, 1009]}, "dispersion_cm-1": {"(ζ, 0, 0)": {"ζ = 0": [0, 0, 0, 73, 118, 139, 151, 158, 188, 193, 195, 212, 229, 236, 270, 273, 318, 337, 341, 367, 377, 390, 399, 423, 456, 730, 765, 769, 810, 869, 939, 978, 1014], "ζ = 1/2*": [37, 54, 71, 76, 100, 132, 132, 171, 172, 183, 202, 225, 236, 259, 261, 267, 294, 337, 342, 371, 379, 385, 406, 416, 451, 732, 758, 766, 811, 868, 942, 980, 1008], "ζ = 1": [50, 55, 65, 77, 118, 126, 151, 154, 168, 173, 205, 234, 244, 251, 257, 277, 284, 337, 343, 364, 377, 384, 400, 421, 452, 734, 744, 766, 811, 867, 944, 981, 1005]}, "(0, ζ, 0)": {"ζ = 0": [0, 0, 0, 73, 118, 139, 141, 158, 174, 190, 193, 212, 229, 242, 270, 273, 317, 337, 340, 347, 377, 390, 399, 402, 456, 747, 765, 769, 811, 869, 976, 976, 1014], "ζ = 1/2*": [40, 80, 83, 102, 110, 122, 137, 158, 178, 189, 208, 234, 242, 250, 255, 278, 298, 313, 321, 352, 381, 384, 397, 413, 455, 745, 748, 760, 820, 867, 977, 981, 1006], "ζ = 1": [50, 55, 65, 77, 118, 126, 151, 154, 168, 173, 205, 234, 244, 251, 257, 277, 284, 337, 343, 364, 377, 384, 400, 421, 452, 734, 744, 766, 811, 867, 944, 981, 1005]}, "(0, 0, ζ)": {"ζ = 0": [0, 0, 0, 73, 118, 139, 158, 166, 188, 193, 199, 212, 229, 236, 245, 273, 298, 337, 341, 361, 377, 390, 399, 414, 456, 730, 747, 765, 769, 869, 941, 986, 1014], "ζ = 1/4*": [28, 31, 47, 80, 112, 135, 136, 163, 177, 202, 211, 217, 231, 239, 250, 269, 291, 330, 333, 346, 380, 394, 405, 417, 458, 730, 750, 765, 767, 868, 941, 983, 1016], "ζ = 1/2": [42, 49, 82, 86, 90, 122, 133, 141, 183, 208, 216, 226, 234, 241, 251, 269, 286, 317, 325, 340, 384, 397, 404, 422, 459, 731, 754, 764, 765, 867, 941, 980, 1016]}}, "density_of_states": {"bin_width_cm-1": 100, "percent_of_modes": [11, 19, 21, 18, 7, 0, 0, 10, 5, 7, 2]}, "mean_frequency_cm-1": 388, "mean_frequency_by_element_cm-1": {"Zr": 216, "W": 202, "O": 456}, "debye_temperature_of_the_mean_frequency_K": 745, "widest_gap_cm-1": 269, "branch_groups": [{"branches": 24, "range_cm-1": [0, 432], "kinetic_energy_percent": {"O": 65, "W": 22, "Zr": 12}}, {"branches": 1, "range_cm-1": [443, 460], "kinetic_energy_percent": {"O": 96}}, {"branches": 4, "range_cm-1": [729, 820], "kinetic_energy_percent": {"O": 90}}, {"branches": 1, "range_cm-1": [864, 872], "kinetic_energy_percent": {"O": 89, "W": 11}}, {"branches": 3, "range_cm-1": [930, 1019], "kinetic_energy_percent": {"O": 97}}], "zero_point_energy_meV_per_atom": 72.2, "vibrational_free_energy_meV_per_atom": {"50 K": 72, "100 K": 70, "200 K": 59, "298 K": 40, "600 K": -50, "1000 K": -225}, "vibrational_entropy_J_per_K_mol_atoms": {"50 K": 2.1, "100 K": 6.3, "200 K": 14.5, "298 K": 21.2, "600 K": 35.7, "1000 K": 47.6}, "isochoric_heat_capacity_J_per_K_mol_atoms": {"50 K": 3.7, "100 K": 8.8, "200 K": 15.1, "298 K": 18.4, "600 K": 22.6, "1000 K": 24.0}, "isochoric_specific_heat_at_298_K_J_per_g_K": 0.344, "mean_on_site_force_constant_N_per_m": {"Zr": 320, "W": 969, "O": 276}, "rms_displacement_along_one_axis_at_298_K_Å": {"Zr": 0.092, "W": 0.087, "O": 0.115}, "rms_displacement_along_one_axis_at_0_K_Å": {"Zr": 0.036, "W": 0.031, "O": 0.062}, "rms_displacement_by_axis_at_298_K_Å": {"Zr": {"a": 0.091, "b": 0.074, "c": 0.107}, "W": {"a": 0.094, "b": 0.074, "c": 0.091}, "O": {"a": 0.111, "b": 0.112, "c": 0.122}}}, "measured": ["Measured on Zr(WO4)2 (P213): Debye temperature 311 K (calorimetric, low-temperature heat capacity).", "Measured on ZrW2O8 (phase not stated): Debye temperature 311 K (calorimetric, from Debye T^3 law, 1.8-2.6 K, low-temperature heat capacity).", "Measured on Zr(WO4)2 (P213): Debye temperature 333 K (0 K, from elastic constants, resonant ultrasound).", "Measured on ZrW2O8 (α, P213): heat capacity 207.01 J/(mol K) (298.15 K).", "Measured on ZrW2O8 (α, P213): heat capacity 207.01 J/(mol K), or 18.819 J/(K·mol of atoms) (298.15 K).", "Measured on Zr(WO4)2 (P213): highest zone-centre phonon 1030 cm⁻¹ (powder, 298 K, Raman).", "Measured on ZrW2O8 (P213): standard entropy 253 J/(mol K), or 23 J/(K·mol of atoms) (298 K).", "Measured on Zr(WO4)2 (P213): standard entropy 257.9 J/(mol K) (298.15 K, integration of measured heat capacity).", "Measured on ZrW2O8 (P213): standard entropy 253 J/(mol K) (298 K)."], "structure": {"cell": {"a": 9.523, "b": 6.073, "c": 5.46, "beta": 95.55}, "sites": [["Zr", "2a", 0, 0, 0], ["W", "4i", 0.3552, 0, 0.3163], ["O", "4i", 0.1661, 0, 0.2845], ["O", "4i", 0.3981, 0, 0.6372], ["O", "8j", 0.1081, 0.2425, 0.8289]], "relaxed_in": "r²SCAN+rVV10", "starting_structure": "a guess, made by putting other elements into another crystal's structure, and relaxing or resizing it with learned potentials"}, "ground_state": {"method": "r²SCAN+rVV10", "program": "dft", "energy_above_hull_meV_per_atom": 63, "magnetic_order": "none"}, "notes_on_the_results": {"notes": ["The optical frequencies at Γ are without the shift of the longitudinal modes, which takes none above the highest.", "The zone's boundary is listed only where a wave doubles the cell. The softest mode there has 61% of its kinetic energy on W, 23% on O and 16% on Zr. O moves furthest.", "The remaining notes are on the crystal's structure and ground state.", "The crystal's relaxation moved far from the starting structure.", "The crystal's strongest bonds, judged by their lengths, formed layers before its relaxation, and now form a three-dimensional network."]}, "run_times": {"this_property": ["r²SCAN+rVV10 single point, 23 runs (11 atoms, 64 k-points): 10 to 15 s each on 4 vCPUs (AMD EPYC), summing to 4.9 min.", "r²SCAN+rVV10 single point, 69 runs (22 atoms, 32 k-points): 5 to 13 s each on 16 vCPUs (AMD EPYC), summing to 9.0 min.", "r²SCAN DFPT permittivity and Born charges with their ground state (11 atoms, 64 k-points, further k-points of its own for the field's response): 10 s on 16 vCPUs (AMD EPYC).", "phonopy, phonon spectrum and thermal properties from given force constants (11 atoms): 8 s on 4 vCPUs (Intel Xeon).", "phonopy, phonon density of states from given force constants (11 atoms): 4 s on 4 vCPUs (Intel Xeon).", "phonopy, phonon dispersion from given force constants (11 atoms): 1 s on 4 vCPUs (Intel Xeon).", "Together these used 2.8 vCPU-hours."]}}